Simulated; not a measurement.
{"formula": "C12H10CuN4O4", "space_group": "P2_1/c", "property": "electric field gradients and quadrupole couplings", "method": {"name": "r²SCAN+rVV10", "program": "dft", "known_error": "In our tests on 74 crystals, none a known magnet or with a U, 83 quadrupole couplings lay typically 10% from the measured ones, but small ones can be far off, and in four salts with nearly degenerate d orbitals Fe's Mössbauer splittings were mostly 1.6 to 3 times too large."}, "notes": ["The gradients are for atoms at rest. Vzz is the tensor's principal value of largest size. A coupling is the size of eQVzz/h, for the isotope's tabulated quadrupole moment Q (Stone, IAEA, INDC(NDS)-0833, 2021). A site's number counts its element's sites in the structure's order.", "The gradients are those of the magnetic state, whose order, uneven filling of the orbitals or slight distortion can give a site a gradient or an asymmetry that the structure's symmetry forbids. Where it makes a site's atoms differ, the largest is given. An NQR line leaves out the hyperfine field of that order, which would split it.", "Our tests had no ²H, and no ¹⁴N in a molecule. Where water or a CH₃, NH₃ or NH₄ group turns, a measured coupling is an average, and can be far smaller.", "The remaining notes are on the crystal's structure and ground state.", "Without a U, the gap in r²SCAN+rVV10 of a compound with moments on an open d shell can be several times too narrow.", "r²SCAN+rVV10 can choose the wrong magnetic order, or give one to a crystal that really has none."], "caution": "Some of these results are doubtful; see the notes after them.", "structure": {"cell": {"a": 8.054, "b": 5.754, "c": 12.986, "beta": 96.42}, "sites": [["Cu", "2a", 0, 0, 0], ["C", "4e", 0.1803, 0.1209, 0.7037], ["C", "4e", 0.2391, 0.0749, 0.6091], ["C", "4e", 0.2393, 0.1832, 0.2587], ["C", "4e", 0.3561, 0.2181, 0.5693], ["C", "4e", 0.3553, 0.0374, 0.2203], ["C", "4e", 0.4144, 0.0887, 0.126], ["O", "4e", 0.051, 0.7386, 0.0867], ["O", "4e", 0.1695, 0.6321, 0.426], ["N", "4e", 0.1759, 0.6244, 0.0523], ["N", "4e", 0.2395, 0.6862, 0.9703], ["H", "4e", 0.091, 0.0059, 0.7335], ["H", "4e", 0.1929, 0.1449, 0.332], ["H", "4e", 0.4006, 0.1769, 0.4959], ["H", "4e", 0.3995, 0.6156, 0.7636], ["H", "4e", 0.5083, -0.0209, 0.0971]], "relaxed_in": "r²SCAN+rVV10", "starting_structure": "a measured one from the Crystallography Open Database"}, "values": {"sites": {"Cu": {"Vzz_1e21_V_per_m2": 6.98, "asymmetry": 0.82, "Vzz_axis": "at 54° to its shortest bond (to O)", "isotope": "63Cu", "quadrupole_coupling_size_MHz": 37.1, "highest_NQR_line_MHz": 20.5}, "C1": {"Vzz_1e21_V_per_m2": 3.02, "asymmetry": 0.36}, "C2": {"Vzz_1e21_V_per_m2": -3.24, "asymmetry": 0.64}, "C3": {"Vzz_1e21_V_per_m2": 3.27, "asymmetry": 0.09}, "C4": {"Vzz_1e21_V_per_m2": 2.62, "asymmetry": 0.36}, "C5": {"Vzz_1e21_V_per_m2": 3.33, "asymmetry": 0.04}, "C6": {"Vzz_1e21_V_per_m2": 2.98, "asymmetry": 0.1}, "O1": {"Vzz_1e21_V_per_m2": 23.7, "asymmetry": 0.03, "isotope": "17O", "quadrupole_coupling_size_MHz": 14.7, "highest_NQR_line_MHz": 4.4}, "O2": {"Vzz_1e21_V_per_m2": 19.1, "asymmetry": 0.4, "isotope": "17O", "quadrupole_coupling_size_MHz": 11.8, "highest_NQR_line_MHz": 3.44}, "N1": {"Vzz_1e21_V_per_m2": 6.14, "asymmetry": 0.96, "isotope": "14N", "quadrupole_coupling_size_MHz": 3.03, "highest_NQR_line_MHz": 3.0}, "N2": {"Vzz_1e21_V_per_m2": -9.05, "asymmetry": 0.58, "isotope": "14N", "quadrupole_coupling_size_MHz": 4.47, "highest_NQR_line_MHz": 4.01}, "H1": {"Vzz_1e21_V_per_m2": 2.88, "asymmetry": 0.05, "isotope": "2H", "quadrupole_coupling_size_MHz": 0.199, "highest_NQR_line_MHz": 0.152}, "H2": {"Vzz_1e21_V_per_m2": 2.84, "asymmetry": 0.04, "isotope": "2H", "quadrupole_coupling_size_MHz": 0.197, "highest_NQR_line_MHz": 0.15}, "H3": {"Vzz_1e21_V_per_m2": 2.9, "asymmetry": 0.06, "isotope": "2H", "quadrupole_coupling_size_MHz": 0.2, "highest_NQR_line_MHz": 0.153}, "H4": {"Vzz_1e21_V_per_m2": 2.85, "asymmetry": 0.05, "isotope": "2H", "quadrupole_coupling_size_MHz": 0.197, "highest_NQR_line_MHz": 0.15}, "H5": {"Vzz_1e21_V_per_m2": 2.89, "asymmetry": 0.06, "isotope": "2H", "quadrupole_coupling_size_MHz": 0.2, "highest_NQR_line_MHz": 0.153}}}, "ground_state": {"method": "r²SCAN+rVV10", "program": "dft", "energy_above_hull_meV_per_atom": 466, "magnetic_order": "ferromagnetic", "kind_of_order_is_decided_in_this_method": false}, "notes_on_the_results": {"notes": ["By Löwdin's projections, Cu's d orbitals hold 9.29 electrons, and dxy + dx²−y² − (dxz + dyz)/2 − dz² is +0.28, with z along the axis of Vzz. These counts move charge from anions to cations, so they compare only between sites with like neighbours, and to about 0.03 electron. A positive imbalance makes Vzz more positive, but uneven p orbitals, which aren't counted, often outweigh it.", "Where the asymmetry is near 1, Vzz's sign and axis say little.", "The remaining notes are on the crystal's structure and ground state.", "Its volume ends 6% smaller than in the measured structure from which it began. The calculation leaves out thermal and zero-point expansion.", "The magnetic order is undecided, since the lowest states are too close to rank with confidence."]}, "run_times": {"this_property": ["r²SCAN+rVV10 single point with electric field gradients (62 atoms, 72 k-points, spin-polarised): 2.0 min on 16 vCPUs (Intel Xeon).", "r²SCAN+rVV10 single point (62 atoms, 72 k-points, spin-polarised): 2.6 min on 16 vCPUs (Intel Xeon).", "Together these used 74 vCPU-minutes."]}}